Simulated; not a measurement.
{"formula": "Na5Eu4Si4O16F", "space_group": "I-4", "property": "refractive index and optical absorption", "method": {"name": "r²SCAN by independent particles, moved to HSE06's gap, without excitons, local fields, phonons or spin–orbit coupling", "program": "dft", "known_error": "We have no test on magnets, and in our tests on 54 other crystals with direct gaps over 1.2 eV, it missed the refractive index measured below the gap by 3% on average."}, "notes": ["Spin–orbit coupling, which is left out, splits a partly filled f shell, and may change the gap and this spectrum markedly.", "The onsets share the error of HSE06's gap. We have no test on trivalent europium, whose empty 4f level may set the gap, and in our tests on three chalcogenides of divalent europium, whose gaps start from 4f levels, HSE06 was 1 to 1.5 eV narrower than the measured gap.", "Coordinates of k are in the reciprocal axes of the conventional cell.", "The remaining notes are on the crystal's structure and ground state.", "r²SCAN puts Eu's filled 4f levels too high, which narrows the gap of a compound of divalent Eu or closes it, and its volume can be 5% too small. It also binds trivalent Eu too weakly, by about 0.6 eV for each Eu atom beyond its usual error, in our test against measurement.", "Beside the open 4f shell of trivalent Ce, Eu or Yb, the gap in r²SCAN usually opens at the 4f levels, and was 4 to 8 times too narrow in our tests on five oxides.", "r²SCAN can choose the wrong magnetic order, or give one to a crystal that really has none."], "caution": "Some of these results are doubtful; see the notes after them.", "structure": {"cell": {"a": 11.755, "c": 5.463}, "sites": [["Na", "2a", 0, 0, 0], ["Na", "8g", 0.0883, 0.3932, 0.4879], ["Eu", "8g", 0.1166, 0.817, 0.4741], ["Si", "8g", 0.1019, 0.2483, 0.9887], ["O", "8g", 0.0325, 0.2083, 0.7458], ["O", "8g", 0.0491, 0.1889, 0.2312], ["O", "8g", 0.1066, 0.3863, 0.0168], ["O", "8g", 0.2045, 0.7677, 0.0659], ["F", "2b", 0, 0, 0.5]], "relaxed_in": "r²SCAN", "starting_structure": "a calculated one from the Materials Project"}, "values": {"refractive_index_at_long_wavelengths": 1.72, "electronic_permittivity": 2.96, "refractive_index_at_589_nm": 1.76, "refractive_index_at_589_nm_by_polarisation": {"across c": 1.75, "along c": 1.77}, "birefringence_at_long_wavelengths": 0.012, "birefringence_at_589_nm": 0.02, "abbe_number": 21, "onset_of_direct_absorption_at_1_per_μm_eV": 3.52, "onset_above_band_gap_eV": 0.01, "onset_of_direct_absorption_at_10_per_μm_eV": 3.59, "direct_absorption_at_589_nm_per_μm": 0, "efficiency_of_an_ideal_solar_cell_0.5_μm_thick_by_direct_absorption_percent": 1.2}, "ground_state": {"method": "r²SCAN", "program": "dft", "energy_above_hull_meV_per_atom": 0, "magnetic_order": "ferromagnetic", "kind_of_order_is_decided_in_this_method": false}, "notes_on_the_results": {"notes": ["Every transition is moved up by 2.83 eV, which makes the least direct gap 3.52 eV, as in HSE06. That is also its band gap, to within 0.02 eV.", "The transition across r²SCAN's least direct gap, at the zone-boundary point k = (1, 0, 0), is forbidden or nearly so: its Kane energy 2|p|²/m is under 0.01 eV. No transition at that point up to 3.0 eV higher has a mean Kane energy of 1 eV. But absorption is strong just above that gap, so the transition across the least direct gap doesn't describe the edge.", "Up to 11 eV, the mean ε₂, smoothed by 0.1 eV, has peaks of 1.8 at 3.7 eV, 1.4 at 4.2 eV and 1.5 at 9.5 eV.", "The shift exceeds the gap that it corrects, so the strength of the absorption near the edge is uncertain. Where that absorption is strong, the index is uncertain too, even at long wavelengths. In a magnet one shift for all transitions is crude, and those within an ion's own shell, which colour many such crystals, are missing. r²SCAN misplaces the f levels of Eu, so the transitions from or to them are unreliable.", "The remaining notes are on the crystal's structure and ground state.", "Its Eu has a moment of about 6 μB, which marks it as trivalent, or nearly so. The real trivalent ion has no moment in its ground state, since its orbital moment, which is left out here, cancels its spin. r²SCAN also puts its one empty majority-spin 4f level at or just above the Fermi level, which closes any real gap or makes it far too narrow.", "The magnetic order is undecided, since the lowest states are too close to rank with confidence.", "The gap depends on the order: in r²SCAN and on the same k-points, another state, with opposed spins and no net moment, has a gap that is 0.09 eV wider."]}, "run_times": {"this_property": ["HSE06 single point with band energies (30 atoms, 24 k-points, bands at 4 k-points, spin-polarised): 3.4 min on 16 vCPUs (AMD EPYC).", "r²SCAN single point with independent-particle optics, 2 runs (30 atoms, 160 k-points, spin-polarised): 3.2 min (1 k-point for the optics, 86 empty bands) and 14 min (132 empty bands, k·p interpolation between the k-points) on 16 vCPUs (AMD EPYC).", "Together these used 5.4 vCPU-hours."]}}